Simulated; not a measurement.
{"subject": "A step of wet etching: the Si–H bond of Si(OSiH₃)₂(SiH₃)–H, attacked in water by H₂O₂, as an oxidant, with 3 further water molecules", "context": "The cluster is a free molecule that stands for one site of silicon's native oxide, with no lattice to hold it. The etchant is met in peroxide baths. Clusters and etchants are crossed systematically, so this needn't be a workable etch, and one step's rate isn't a film's etch rate.", "cluster_smiles": "[SiH3]O[Si:1]([SiH3])(O[SiH3])[H:2]", "etchant_smiles": "[OH:3][OH:4]", "numbered_atoms": "1 is the centre, 2 leaves it, and 3 or an atom like it attacks, and parts from 4. Protons on N, O, S and halogens are free to move, so the names are of the starting forms.", "total_charge": 0, "method": {"search": "A learned potential (OrbMol-v2), with a correction for the solvent that we fitted to DFT, searched at random for the complexes, intermediates and saddles, with protons passing directly or by way of the other molecules. It kept only paths on which the named etchant breaks the named bond, though a water may bind the centre too, and which leave the cluster's other bonds whole. So an attack by another of the molecules, on another bond or on a capping group may be faster. Most of that search ran on a quicker network that we taught to copy the potential, which then refined the lowest. All structures are closed shells, so no path by way of radicals, or of the solid's own electrons and holes, was searched.", "structures_and_vibrations": "B3LYP-D4 in PySCF, in a C-PCM continuum of water with SMD's radii (but at least 2 Å for metals), then converged the lowest candidates, followed each saddle downhill to both its ends by relaxations in short steps, and gave the vibrations, by differences of its forces. Its basis is def2-SVP on H to F, and def2-TZVP on heavier atoms without the main groups' f functions, with diffuse functions on N, chalcogens and halogens. Every structure, vibration and energy here is from DFT or beyond. ", "energies": "Final energies are single points by PySCF, in the def2-TZVPD basis with density fitting, in SMD's continuum of water at 25 °C, with SMD18's radii for Br and I and at least 2 Å for each metal. Elements past Kr have def2's scalar-relativistic core potentials, and there is no other relativity, no spin–orbit coupling and no counterpoise correction. The second continuum is C-PCM, with 1.2 times the van der Waals radii (1.32 Å for H, and at least 2.4 Å for metals) and no surface tensions. The values in a vacuum are on the same structures. There most ions with two or more negative charges don't bind their last electrons, which only the basis holds in. CCSD(T) is a composite estimate of its basis limit in a vacuum, with ωB97M-V's solvation energy added: Hartree–Fock in quadruple zeta, MP2's correlation extrapolated from triple and quadruple zeta (both by PySCF), and Psi4's DLPNO-CCSD(T) less its local MP2 in triple zeta, with its normal cut-offs, but for a tight one on pairs and looser ones on triples. The bases are jun-cc-pV(n+d)Z for H, B to F and Al to Cl, cc-pwCVnZ for the d block, and aug-cc-pwCVnZ less its highest diffuse shell for the heavier p block, with core potentials from Cu on. The d block's outer cores and the heavier p block's d shells are correlated, and other cores are frozen. On 14 small reactions of ours, the local approximation was 0.014 eV (0.6% of their mean size) from canonical CCSD(T) on average, and at most 0.04 eV (3%), and bound every complex a little too weakly.", "charges_and_bond_orders": "Charges, Wiberg's bond orders (both in intrinsic atomic orbitals) and frontier levels are ωB97M-V's in SMD. Atoms are numbered by their lines in that point's own structure, and angles are in degrees.", "free_energies": "A free energy adds to each method's energy the zero-point and thermal terms of a rigid rotor and harmonic oscillator, with Grimme's free-rotor entropy for soft modes, at 1 mol/L. Each state is the lowest arrangement that was found for it, with no symmetry number or entropy of conformers, so values are for one bond. Changes of conformer and of hydrogen bonds, the moves of protons away from an intermediate's centre or within the reactants' and products' complexes, and a metal's uptake of water are all taken to be fast.", "barriers_and_rates": "The barrier is the largest rise in free energy along the path, from the separate reactants, their complex, or any intermediate that is reached before that rise's top. B3LYP-D4, with estimated thermal terms, judges which minima off the path are so reached. But where such a minimum seemed deep enough to raise the barrier, and its way in lay within about 30 kJ/mol of that top, ωB97M-V at 25 °C settles it for all methods. Every method's barrier is along the path that is lowest by ωB97M-V, which needn't be its own lowest. Rates are Eyring's, with no tunnelling or recrossing. The continuum is that of pure water at 25 °C at every temperature, which is a rough stand-in for a hot or concentrated bath, and its own entropy is counted in the energy. Bringing molecules together costs a gas's entropy here, so a barrier from the separate reactants probably grows too fast with temperature, by roughly 15 kJ/mol in 100 K, and these rates give no reliable activation energy."}, "known_errors": "These calculations missed their check against measurements, in every method. On 31 measured rates of molecules in water, ωB97M-V's barriers are 13 kJ/mol (17%) off on average, which is over a hundredfold in rate. It orders 49 of 53 clearly different pairs of molecules' rates rightly, but its differences are about as far off as the measured ones are large. Against 19 etch rates of Si, Ge and their compounds, each taken as one site's barrier, it's 27 kJ/mol (30%) off, and orders only 16 of 21 clear pairs rightly, so it doesn't predict selectivities. Its 22 activation energies are 30 kJ/mol (51%) too low on average. No molecule tested an oxidation, fluoride's attack on Si, or any bond of Si or Ge but Si–O, and nothing tested HfO₂, ZrO₂, a low-k film or any III–V compound but AlN. For Si–Si and Si–H bonds, ωB97M-V's barriers are 4 kJ/mol (5%) off on average against five etch rates of silicon, in baths with no oxidant. In our oxidations by peroxides, ωB97M-V is on average 14 kJ/mol (about 12% of the barrier) above CCSD(T) at 100 highest saddles whose O–O is over 1.7 Å, by up to 49, but on average level with it at 292 shorter ones. So a barrier with a long O–O is probably too high, and its choice between two mechanisms with unlike O–O lengths is unreliable. The products' complex is the lowest oxidised form that was found, which may lie further steps beyond the last saddle. In our own tests, three new searches in place of the one, with an earlier and less thorough way of following them up, moved 102 barriers by 4 kJ/mol (6%) on average, 13 of them by over 10, and by at most 26. Converging and vibrating the structures again in a triple-zeta basis on every atom moved 21 smaller cases' barriers by 1.2 kJ/mol (1.4%) on average, and by at most 4. The forces leave out the grid's response. Adding it, on a finer grid, moved 34 structures' free energies by 0.3 kJ/mol on average (0.4% of a typical barrier), and by at most 3.", "separate_reactants": {"about": "The zero of every level is the cluster alone at 1 mol/L, and the etchant together with its waters at 1 mol/L, each in the continuum.", "cluster": {"centre": "Si3", "centre's_charge": 1.24, "centre's_neighbours": [{"atoms": "Si3–H10", "group": "H, which leaves", "length_ang": 1.479, "bond_order": 0.88, "charge": -0.18}, {"atoms": "Si3–O2", "group": "O(Si)", "length_ang": 1.641, "bond_order": 0.73, "charge": -1.01, "hydrogen_bonds_accepted": 0, "angle_from_the_leaving_atom": 107}, {"atoms": "Si3–Si4", "group": "SiH₃", "length_ang": 2.351, "bond_order": 0.93, "charge": 0.31, "angle_from_the_leaving_atom": 114}, {"atoms": "Si3–O5", "group": "O(Si)", "length_ang": 1.641, "bond_order": 0.73, "charge": -1.01, "hydrogen_bonds_accepted": 0, "angle_from_the_leaving_atom": 107}], "highest_filled_eV": -9.711, "lowest_empty_eV": 0.897}, "etchant_with_its_waters": {"molecules": "H₂O₂ + 3 H₂O", "highest_filled_eV": -10.452}}, "mechanism": "oxidation in several steps", "lowest_path_found": [{"point": "the reactants' complex", "molecules": "Si₄H₁₀O₂ + H₂O₂ + 3 H₂O", "free_energy_at_25_C_kJ_per_mol": {"ωB97M-V": 35.3, "PBE0-D3(BJ)": 35.8, "r²SCAN-D4": 33.7, "LC-ωPBE-D3(BJ)": 36.7, "ωB97M-V in C-PCM": 37.1}, "energy_without_thermal_terms_by_ωB97M-V_kJ_per_mol": -26.6, "centre": "Si3", "centre's_charge": 1.21, "centre's_neighbours": [{"atoms": "Si3–H7", "group": "H, which leaves", "length_ang": 1.478, "bond_order": 0.89, "charge": -0.17}, {"atoms": "Si3–O2", "group": "O(Si)", "length_ang": 1.659, "bond_order": 0.71, "charge": -1.0, "hydrogen_bonds_accepted": 1, "angle_from_the_leaving_atom": 106}, {"atoms": "Si3–Si4", "group": "SiH₃", "length_ang": 2.351, "bond_order": 0.93, "charge": 0.32, "angle_from_the_leaving_atom": 114}, {"atoms": "Si3–O5", "group": "O(Si)", "length_ang": 1.636, "bond_order": 0.74, "charge": -1.01, "hydrogen_bonds_accepted": 0, "angle_from_the_leaving_atom": 108}]}, {"point": "saddle 1", "what": "Between the two ends of its descents, Si3–O8 forms and H22 moves from O8 to O11.", "unstable_mode_per_cm": "396i", "that_mode_mostly_changes": ["O8–H22", "O11–H22"], "free_energy_at_25_C_kJ_per_mol": {"ωB97M-V": 63.2, "PBE0-D3(BJ)": 60.8, "r²SCAN-D4": 49.6, "LC-ωPBE-D3(BJ)": 64.0, "ωB97M-V in C-PCM": 67.4}, "energy_without_thermal_terms_by_ωB97M-V_kJ_per_mol": 8.0, "note": "By ωB97M-V, with the thermal terms, it lies under a neighbouring minimum, and so is no barrier from that side.", "centre": "Si3", "centre's_charge": 1.18, "centre's_neighbours": [{"atoms": "Si3–H7", "group": "H, which leaves", "length_ang": 1.483, "bond_order": 0.85, "charge": -0.2}, {"atoms": "Si3–O2", "group": "O(Si)", "length_ang": 1.702, "bond_order": 0.65, "charge": -0.99, "hydrogen_bonds_accepted": 1, "angle_from_the_leaving_atom": 114}, {"atoms": "Si3–Si4", "group": "SiH₃", "length_ang": 2.354, "bond_order": 0.91, "charge": 0.32, "angle_from_the_leaving_atom": 125}, {"atoms": "Si3–O5", "group": "O(Si)", "length_ang": 1.738, "bond_order": 0.55, "charge": -1.03, "hydrogen_bonds_accepted": 0, "angle_from_the_leaving_atom": 97}, {"atoms": "Si3–O8", "group": "O(O)", "length_ang": 1.972, "bond_order": 0.38, "charge": -0.46, "hydrogen_bonds_accepted": 1, "angle_from_the_leaving_atom": 85}], "other_changing_bonds": [{"atoms": "O8–H22", "length_ang": 1.267, "bond_order": 0.37}, {"atoms": "O11–H22", "length_ang": 1.157, "bond_order": 0.47}]}, {"point": "intermediate 1", "what": "an adduct", "molecules": "Si₄H₁₁O₄⁻ + H₃O⁺ + 2 H₂O", "free_energy_at_25_C_kJ_per_mol": {"ωB97M-V": 76.4, "PBE0-D3(BJ)": 74.1, "r²SCAN-D4": 60.6, "LC-ωPBE-D3(BJ)": 80.7, "ωB97M-V in C-PCM": 83.9}, "energy_without_thermal_terms_by_ωB97M-V_kJ_per_mol": 6.6, "centre": "Si3", "centre's_charge": 1.19, "centre's_neighbours": [{"atoms": "Si3–H7", "group": "H, which leaves", "length_ang": 1.486, "bond_order": 0.85, "charge": -0.21}, {"atoms": "Si3–O2", "group": "O(Si)", "length_ang": 1.71, "bond_order": 0.64, "charge": -0.99, "hydrogen_bonds_accepted": 1, "angle_from_the_leaving_atom": 113}, {"atoms": "Si3–Si4", "group": "SiH₃", "length_ang": 2.359, "bond_order": 0.89, "charge": 0.31, "angle_from_the_leaving_atom": 125}, {"atoms": "Si3–O5", "group": "O(Si)", "length_ang": 1.752, "bond_order": 0.54, "charge": -1.03, "hydrogen_bonds_accepted": 0, "angle_from_the_leaving_atom": 95}, {"atoms": "Si3–O8", "group": "O(O)", "length_ang": 1.896, "bond_order": 0.43, "charge": -0.49, "hydrogen_bonds_accepted": 1, "angle_from_the_leaving_atom": 88}]}, {"point": "saddle 2", "what": "Between the two ends of its descents, H7–O8 forms, Si3–H7 breaks, O8–O9 breaks and H28 moves from O12 to O9.", "unstable_mode_per_cm": "647i", "that_mode_mostly_changes": ["H7–O8", "O8–O9"], "free_energy_at_25_C_kJ_per_mol": {"ωB97M-V": 117.3, "PBE0-D3(BJ)": 93.6, "r²SCAN-D4": 57.3, "LC-ωPBE-D3(BJ)": 132.3, "ωB97M-V in C-PCM": 122.3}, "energy_without_thermal_terms_by_ωB97M-V_kJ_per_mol": 62.6, "centre": "Si3", "centre's_charge": 1.3, "centre's_neighbours": [{"atoms": "Si3–H7", "group": "H, which leaves", "length_ang": 1.598, "bond_order": 0.55, "charge": -0.19}, {"atoms": "Si3–O2", "group": "O(Si)", "length_ang": 1.695, "bond_order": 0.62, "charge": -1.0, "hydrogen_bonds_accepted": 1, "angle_from_the_leaving_atom": 95}, {"atoms": "Si3–Si4", "group": "SiH₃", "length_ang": 2.357, "bond_order": 0.87, "charge": 0.28, "angle_from_the_leaving_atom": 91}, {"atoms": "Si3–O5", "group": "O(Si)", "length_ang": 1.715, "bond_order": 0.57, "charge": -1.02, "hydrogen_bonds_accepted": 1, "angle_from_the_leaving_atom": 160}, {"atoms": "Si3–O8", "group": "O(O)", "length_ang": 1.703, "bond_order": 0.67, "charge": -0.56, "hydrogen_bonds_accepted": 0, "angle_from_the_leaving_atom": 65}], "other_changing_bonds": [{"atoms": "H7–O8", "length_ang": 1.77, "bond_order": 0.18}, {"atoms": "O8–O9", "length_ang": 1.68, "bond_order": 0.73}, {"atoms": "O9–H28", "length_ang": 1.407, "bond_order": 0.26}, {"atoms": "O12–H28", "length_ang": 1.074, "bond_order": 0.58}], "other_imaginary_modes_counted_as_real_per_cm": ["33i"]}, {"point": "the products' complex", "molecules": "Si₄H₁₀O₃ + 4 H₂O", "free_energy_at_25_C_kJ_per_mol": {"ωB97M-V": -432.9, "PBE0-D3(BJ)": -430.9, "r²SCAN-D4": -435.3, "LC-ωPBE-D3(BJ)": -434.4, "ωB97M-V in C-PCM": -430.7}, "energy_without_thermal_terms_by_ωB97M-V_kJ_per_mol": -496.5, "centre": "Si3", "centre's_charge": 1.54, "centre's_neighbours": [{"atoms": "Si3–H7", "group": "H(O), which leaves", "length_ang": 2.291, "bond_order": 0, "charge": 0.39}, {"atoms": "Si3–O2", "group": "O(Si)", "length_ang": 1.633, "bond_order": 0.73, "charge": -1.01, "hydrogen_bonds_accepted": 0}, {"atoms": "Si3–Si4", "group": "SiH₃", "length_ang": 2.335, "bond_order": 0.9, "charge": 0.32}, {"atoms": "Si3–O5", "group": "O(Si)", "length_ang": 1.633, "bond_order": 0.72, "charge": -1.01, "hydrogen_bonds_accepted": 0}, {"atoms": "Si3–O8", "group": "OH", "length_ang": 1.642, "bond_order": 0.75, "charge": -0.91, "hydrogen_bonds_accepted": 1}]}], "barrier": {"at_25_C_kJ_per_mol": {"ωB97M-V": 117.3, "PBE0-D3(BJ)": 93.6, "r²SCAN-D4": 60.6, "LC-ωPBE-D3(BJ)": 132.3, "ωB97M-V in C-PCM": 122.3}, "range_over_the_methods_kJ_per_mol": 71.7, "that_range_as_percent_of_ωB97M-V's_barrier": 61, "by_ωB97M-V_it_runs": "from the separate reactants to saddle 2", "its_parts_by_ωB97M-V_kJ_per_mol": {"energy_in_a_vacuum": 51.2, "the_continuum": 11.4, "zero_point_energy": -2.5, "thermal_enthalpy": -2.8, "minus_T_times_entropy": 60.0}, "the_same_rise_by_the_structures'_B3LYP-D4_kJ_per_mol": 101.4}, "rates": [{"celsius": 25, "barrier_by_ωB97M-V_kJ_per_mol": 117.3, "log10_of_the_rate_per_second_with_1_mol_per_L_of_etchant": {"ωB97M-V": -7.8, "PBE0-D3(BJ)": -3.6, "r²SCAN-D4": 2.2, "LC-ωPBE-D3(BJ)": -10.4, "ωB97M-V in C-PCM": -8.6}, "log10_of_the_dilute_rate_constant_from_the_separate_reactants_by_ωB97M-V_L_per_mol_s": -7.8}, {"celsius": 80, "barrier_by_ωB97M-V_kJ_per_mol": 128.8, "log10_of_the_rate_per_second_with_1_mol_per_L_of_etchant": {"ωB97M-V": -6.2, "PBE0-D3(BJ)": -2.7, "r²SCAN-D4": 2.1, "LC-ωPBE-D3(BJ)": -8.4, "ωB97M-V in C-PCM": -6.9}}], "net_reaction": {"about": "That bond's reaction with the neutral reagent, between separate molecules in the continuum with no explicit water, each at 1 mol/L but for water, which is pure. The path's own products may differ from these, as by taking up water. Against eight measured equilibria, ωB97M-V's net reactions are 28 kJ/mol (109%) too favourable for the four in which HF replaces a borate's OH, and 6 (47%) off on average for the rest.", "smiles": "OO + [SiH3]O[SiH]([SiH3])O[SiH3] >> O + O[Si]([SiH3])(O[SiH3])O[SiH3]", "free_energy_at_25_C_kJ_per_mol": {"ωB97M-V": -449.2, "PBE0-D3(BJ)": -441.9, "r²SCAN-D4": -446.8, "LC-ωPBE-D3(BJ)": -449.0, "CCSD(T)": -460.5, "ωB97M-V in C-PCM": -446.5}, "energy_without_thermal_terms_by_ωB97M-V_kJ_per_mol": -468.3}, "other_saddles_or_held_points": {"about": "These are the structures' own B3LYP-D4 energies, with no thermal terms, above the reactants' complex. None is on the paths above.", "list": [{"between": ["the reactants' complex", "the products' complex"], "is_a_saddle": true, "energy_kJ_per_mol": 111.5, "changing_bonds_ang": ["Si–H 1.62", "Si–O 2.85", "H–O 1.32", "O–O 1.82"]}]}, "starts_in_the_search": 8286, "series": ["Si–H, with SiH₃ or OSiH₃ on the centre, in which what changes is the number of OSiH₃ groups on the centre", "Si(OSiH₃)₂(SiH₃)–H with each etchant"], "structures_ang": {"the separate cluster": ["Si -0.130 -2.521 0.706", "O -0.187 -1.541 -0.617", "Si -0.222 -0.019 -1.230", "Si -2.047 1.151 -0.322", "O 1.175 0.759 -0.861", "Si 2.127 1.476 0.278", "H 1.213 -2.439 1.330", "H -1.158 -2.097 1.688", "H -0.397 -3.907 0.261", "H -0.267 -0.149 -2.703", "H -3.322 0.463 -0.657", "H -2.097 2.537 -0.858", "H -1.918 1.218 1.158", "H 3.106 2.340 -0.419", "H 1.288 2.294 1.187", "H 2.836 0.436 1.060"], "the reactants' complex": ["Si -1.488 -1.909 1.123", "O 0.021 -1.237 0.904", "Si 0.854 0.105 1.411", "Si 0.763 0.252 3.755", "O 0.187 1.438 0.737", "Si -1.051 2.526 0.676", "H 2.220 -0.037 0.865", "O -1.695 -0.385 -1.935", "O -1.231 -1.353 -2.901", "O -0.140 1.708 -2.586", "O 2.243 0.405 -2.293", "O 1.077 -2.005 -1.586", "H -1.715 -2.872 0.028", "H -2.516 -0.844 1.127", "H -1.501 -2.610 2.430", "H -0.656 0.246 4.199", "H 1.461 -0.907 4.372", "H 1.407 1.508 4.219", "H -0.556 3.760 0.029", "H -1.494 2.829 2.060", "H -2.186 1.962 -0.088", "H 0.800 -1.905 -0.652", "H -1.168 0.428 -2.178", "H -0.217 1.933 -3.525", "H 0.759 1.302 -2.492", "H 2.783 0.718 -1.551", "H 1.930 -0.489 -2.022", "H -0.402 -1.694 -2.479", "H 1.510 -2.871 -1.648"], "saddle 1": ["Si -0.672 2.166 -1.676", "O -0.462 0.883 -0.640", "Si 0.196 -0.643 -1.004", "Si 2.179 -1.344 0.055", "O 1.087 -0.071 -2.382", "Si 1.327 -0.396 -3.962", "H -0.726 -1.529 -1.754", "O -0.748 -1.293 0.600", "O -2.163 -0.982 0.562", "O 0.320 1.863 1.888", "O -0.174 -0.536 2.829", "O -2.412 -0.511 4.242", "H 0.605 2.867 -1.942", "H -1.598 3.096 -0.987", "H -1.280 1.724 -2.953", "H 3.048 -0.152 0.267", "H 2.048 -2.041 1.362", "H 2.906 -2.259 -0.869", "H 2.600 -1.137 -4.162", "H 1.402 0.877 -4.724", "H 0.216 -1.217 -4.515", "H -0.431 -0.935 1.774", "H -2.150 -0.026 0.353", "H -2.365 -1.024 5.065", "H 1.262 2.089 1.825", "H 0.061 0.424 2.643", "H -1.013 -0.535 3.381", "H -3.133 -0.921 3.735", "H 0.069 1.561 0.987"], "intermediate 1": ["Si -0.827 2.159 -1.520", "O -0.527 0.892 -0.486", "Si 0.169 -0.617 -0.885", "Si 2.260 -1.257 0.001", "O 0.971 0.029 -2.303", "Si 1.176 -0.296 -3.885", "H -0.755 -1.505 -1.638", "O -0.572 -1.300 0.720", "O -2.010 -1.067 0.809", "O 0.236 1.891 2.020", "O 0.049 -0.474 2.998", "O -2.445 -0.835 3.621", "H 0.407 2.912 -1.841", "H -1.759 3.057 -0.795", "H -1.474 1.692 -2.768", "H 3.113 -0.042 0.141", "H 2.272 -1.954 1.316", "H 2.941 -2.152 -0.978", "H 2.441 -1.044 -4.117", "H 1.242 0.977 -4.649", "H 0.053 -1.113 -4.420", "H -0.128 -0.888 2.041", "H -2.069 -0.116 0.581", "H -2.662 -1.651 4.100", "H 1.142 2.228 1.935", "H 0.175 0.516 2.771", "H -0.855 -0.568 3.445", "H -2.552 -1.053 2.670", "H -0.012 1.579 1.119"], "saddle 2": ["Si 0.904 2.642 1.835", "O 0.456 1.424 0.809", "Si 0.693 1.101 -0.837", "Si 2.765 1.882 -1.646", "O 1.072 -0.563 -0.663", "Si 1.840 -1.453 0.487", "H -0.037 2.424 -1.357", "O -0.694 0.839 -1.791", "O -1.109 -0.757 -2.109", "O -1.663 -0.110 1.794", "O -3.461 -3.503 0.014", "O -2.832 -0.986 -0.342", "H 2.378 2.647 1.996", "H 0.253 2.382 3.138", "H 0.469 3.957 1.305", "H 2.715 1.935 -3.136", "H 3.009 3.277 -1.175", "H 3.956 1.068 -1.271", "H 2.332 -2.699 -0.147", "H 0.913 -1.806 1.591", "H 2.989 -0.702 1.053", "H -4.195 -3.781 -0.557", "H -0.304 -1.164 -1.716", "H -0.902 0.432 1.484", "H -2.388 -0.659 0.517", "H -1.260 -0.848 2.278", "H -2.732 -4.104 -0.210", "H -2.100 -0.912 -1.124", "H -3.068 -1.961 -0.218"], "the products' complex": ["Si 1.426 -2.152 -1.788", "O 0.182 -1.075 -1.871", "Si -0.627 0.200 -1.248", "Si -1.642 1.375 -2.992", "O 0.399 1.178 -0.437", "Si 1.851 1.912 -0.197", "H -2.008 0.187 0.581", "O -1.719 -0.403 -0.182", "O 0.148 1.142 2.992", "O -0.872 -2.593 1.276", "O -2.331 1.087 1.900", "O 1.287 -1.233 2.266", "H 2.431 -1.680 -0.804", "H 2.045 -2.258 -3.129", "H 0.903 -3.475 -1.372", "H -2.433 2.513 -2.450", "H -2.555 0.490 -3.763", "H -0.612 1.916 -3.918", "H 2.715 1.046 0.639", "H 1.618 3.204 0.487", "H 2.514 2.149 -1.503", "H -0.709 -3.351 0.694", "H 0.163 1.161 3.960", "H -1.242 -1.891 0.692", "H 0.563 -1.779 1.869", "H -2.570 1.995 1.657", "H -1.443 1.157 2.342", "H 0.583 0.285 2.742", "H 1.934 -1.111 1.555"]}, "run_times": ["search by a learned potential (OrbMol-v2) plus a model of solvation (29 atoms): 571 s on 32 vCPUs (Intel Xeon).", "convergence of saddles, with the descents to their ends, by B3LYP-D4 in C-PCM water, in PySCF, 3 runs (29 atoms): 583 to 1,869 s each on 8 vCPUs (AMD EPYC, Intel Xeon).", "relaxation of the lowest candidates by B3LYP-D4 in C-PCM water, in PySCF, 4 runs (17 to 29 atoms): 199 to 489 s each on 8 vCPUs (AMD EPYC).", "vibrations by B3LYP-D4 in C-PCM water, in PySCF, 5 runs (29 atoms): 610 to 922 s each on 32 vCPUs (AMD EPYC).", "search by a learned potential (OrbMol-v2) plus a model of solvation, 3 runs (13 to 17 atoms): 121 to 186 s each on 16 vCPUs (AMD EPYC).", "relaxation of the lowest candidates by B3LYP-D4 in C-PCM water, in PySCF, 4 runs (3 to 16 atoms): 17 to 212 s each on 4 vCPUs (AMD EPYC).", "vibrations by B3LYP-D4 in C-PCM water, in PySCF, 2 runs (16 to 17 atoms): 169 to 204 s each on 16 vCPUs (AMD EPYC).", "vibrations by B3LYP-D4 in C-PCM water, in PySCF, 3 runs (3 to 13 atoms): 7 to 184 s each on 4 vCPUs (AMD EPYC, Intel Xeon).", "search by a learned potential (OrbMol-v2) plus a model of solvation, 2 runs (3 to 4 atoms): 10 to 60 s each on 4 vCPUs (AMD EPYC).", "def2-TZVPD single points in PySCF, in four functionals in SMD water, and in ωB97M-V also in C-PCM and a vacuum, 10 runs (3 to 29 atoms): 18 to 1,621 s each on 4 vCPUs (AMD EPYC, Intel Xeon)."]}